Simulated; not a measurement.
{"formula": "Zr4FeZn", "space_group": "P4/mcc", "property": "altermagnetism and spin splitting", "method": {"name": "r²SCAN", "program": "dft", "known_error": "Its classing of a given order agreed with a second analysis for all 137 antiferromagnets in our tests, so it is as sure as the calculated order and structure."}, "notes": ["The remaining notes are on the crystal's structure and ground state.", "r²SCAN puts the magnetic metals Cr, Fe and Co too low in energy beside many of their compounds, so one that has been made can seem unstable, most of all where that element is among its competing phases.", "r²SCAN can give a metal moments that are too large, or that the real one lacks, and can choose the wrong order."], "values": {"is_altermagnet": false, "largest_spin_moment_within_a_sphere_μB": 2.13}, "structure": {"cell": {"a": 6.673, "c": 5.288}, "sites": [["Zr", "8m", 0.1514, 0.331, 0], ["Fe", "2a", 0, 0, 0.25], ["Zn", "2c", 0.5, 0.5, 0.25]], "relaxed_in": "r²SCAN", "starting_structure": "a calculated one from the Alexandria database"}, "ground_state": {"method": "r²SCAN", "program": "dft", "energy_above_hull_meV_per_atom": 57, "magnetic_order": "antiferromagnetic"}, "notes_on_the_results": {"notes": ["In the calculated order, spins are parallel out to 5.29 Å, and opposed in all of the Fe–Fe pairs at 6.67 Å and in all at 7.18 Å. The real crystal's pattern can be another.", "It isn't an altermagnet, since a translation takes one spin's atoms to the other's, which makes the two spins' bands the same at every k-point. None of the orders that were searched is one."]}}